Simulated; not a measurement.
{"formula": "SnP", "space_group": "Fm-3m", "property": "relaxed structure and formation energy", "method": {"name": "r²SCAN", "program": "dft", "known_error": "On compounds other than oxides and halides in our tests, it missed measured formation enthalpies by 0.06 eV per atom and volumes by 1.6% on average. Its competing phases and elements may have used any of our builds. Put on one zero, their energies agreed within 0.13 meV per atom in nine of ten, but about one magnetic run in fifty ended in another state."}, "notes": ["A learned potential took the relaxation's first steps, and DFT finished it. No distortion of lower symmetry was looked for, except any that an order of spins or orbitals brings, so the crystal may be unstable against one.", "The values with spin–orbit coupling rest on a further run, with no atom moved. All the others leave it out.", "The hull is built from a list of measured and predicted phases of these elements, in the same method. Most of those were relaxed by a learned potential and then loosely by DFT, which in a few left the potential's cell as it was.", "The states at the Fermi level are averaged over about 0.1 eV.", "The formation energy is relative to grey Sn and black P (measured enthalpies usually start from red P or else from white P, which lies higher).", "A real form can lie above another if it is made at high pressure or temperature. DFT can also misrank two forms, as r²SCAN puts rutile above anatase, and hcp Co above bcc.", "r²SCAN puts grey tin, the reference for Sn, about 0.1 eV per atom too far below white tin, the metal (against the real difference in Mehl et al., arXiv:2010.07168). So a metal's formation energy can be about 0.1 eV too high for each Sn atom, as our fit to measured intermetallics also finds, with a wide scatter. That changes its energy above the hull only where elemental Sn is a competing phase."], "structure": {"cell": {"a": 5.552}, "sites": [["Sn", "4a", 0, 0, 0], ["P", "4b", 0.5, 0.5, 0.5]], "relaxed_in": "r²SCAN", "before_relaxation": {"source": "a calculated one from the Materials Project", "space_group": "Fm-3m", "cell": {"a": 5.559}, "sites": [["Sn", "4a", 0, 0, 0], ["P", "4b", 0.5, 0.5, 0.5]]}}, "values": {"formation_energy_eV_per_atom": 0.002, "energy_above_hull_meV_per_atom": 56, "cohesive_energy_eV_per_atom": 3.32, "band_gap_eV": 0.0, "states_at_fermi_level_per_eV_per_atom": 0.3, "unenhanced_sommerfeld_coefficient_mJ_per_K2_per_mol_of_atoms": 0.72, "density_g_per_cm3": 5.81, "volume_Å3_per_atom": 21.39, "magnetic_order": "none", "formation_energy_with_spin_orbit_eV_per_atom": 0.01, "band_gap_with_spin_orbit_eV": 0.0, "states_at_fermi_level_with_spin_orbit_per_eV_per_atom": 0.31, "dimensions_of_bonding": 3, "is_polar": false, "nearest_neighbours_Å": {"Sn–P": 2.78}, "neighbours": {"Sn": "6 P at 2.78 Å [SnP₆ octahedron]", "P": "6 Sn at 2.78 Å"}, "shortest_distances_of_other_pairs_Å": {"Sn–Sn": 3.93}, "lowest_mixture_of_other_formulas": [{"formula": "SnP2", "space_group": "Pa-3", "share_of_atoms": 0.75, "formation_energy_eV_per_atom": -0.038, "structure_is_by_analogy": true}, {"formula": "Sn", "share_of_atoms": 0.25}], "energy_above_that_mixture_meV_per_atom": 31}, "measured": ["The measured superconducting critical temperature is 2.8 K (quoted by Zhang et al., arXiv:2312.16484, 2023).", "Measured: density 5.86 g/cm³ (NaCl type, high-pressure phase quenched to ambient, powder X-ray diffraction)."], "notes_on_the_results": {"notes": ["Through its 6 P, Sn shares edges with 12 Sn, and corners with 6 Sn (Sn–P–Sn 180°).", "The crystal lies 56 meV per atom above another structure of this formula, one from our own calculations in space group P-3. That structure has a formation energy of −0.053 eV per atom and 26.4 Å³ per atom, and is listed with 16 atoms in its primitive cell. On its own mesh of k-points, that structure's gap is 0.2 eV in r²SCAN (a full calculation, which looks between those k-points, may find it up to 1 eV narrower, or closed).", "The relaxed crystal is itself among the listed phases, one from the Materials Project, and the Materials Project or the COD lists a sample in its space group.", "No moments survive from a start with parallel spins."]}, "run_times": {"relaxation_and_ground_state": ["The learned potential PET-MAD, first guess at the structure, which DFT may not use (2 atoms): 10 s on 4 vCPUs (AMD EPYC).", "r²SCAN single point, 3 runs (2 atoms): from 4 s (11×11×11 k-mesh, light settings) to 6 s (11×11×11 k-mesh, spin-polarised, light settings) on 4 vCPUs (AMD EPYC), summing to 15 s.", "r²SCAN relaxation, 2 runs (2 atoms): 7 s (13×13×13 k-mesh, 2 steps) and 9 s (17×17×17 k-mesh, 4 steps) on 4 vCPUs (AMD EPYC).", "r²SCAN single point with band energies (2 atoms, 1,024 k-points, bands at 177 k-points): 5 s on 4 vCPUs (AMD EPYC).", "r²SCAN single point with density of states (2 atoms, 15×15×15 k-mesh): 6 s on 4 vCPUs (AMD EPYC).", "r²SCAN+SOC single point with density of states (2 atoms, 15×15×15 k-mesh): 10 s on 4 vCPUs (AMD EPYC).", "Together these used 4.1 vCPU-minutes."]}}